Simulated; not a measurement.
{"formula": "VBO4", "space_group": "I-4", "property": "band gap", "method": {"name": "HSE06, without phonons or spin–orbit coupling, but for the values that name the coupling", "program": "dft"}, "caution": "The crystal's structure or ground state is in some doubt; see the notes after the results.", "values": {"band_gap_eV": 4.5, "gap_type": "direct", "valence_top_at": "Γ", "conduction_bottom_at": "Γ", "least_direct_gap_eV": 4.5, "band_gap_with_spin_orbit_eV": 4.49}, "structure": {"cell": {"a": 4.823, "c": 7.226}, "sites": [["V", "2a", 0, 0, 0], ["B", "2c", 0, 0.5, 0.25], ["O", "8g", 0.0997, 0.2727, 0.1342]], "relaxed_in": "r²SCAN", "starting_structure": "a calculated one from the Materials Project"}, "ground_state": {"method": "r²SCAN", "program": "dft", "energy_above_hull_meV_per_atom": 15, "band_gap_eV": 3.31, "magnetic_order": "none"}, "notes_on_the_results": {"notes": ["The gap with spin–orbit coupling is HSE06's, less the 0.01 eV that the coupling takes from the gap in r²SCAN on this structure.", "The remaining notes are on the crystal's structure and ground state.", "Learned potentials relaxed some other structures of this formula and put them higher, and DFT didn't calculate them, so one may still be lower."], "on_the_method": {"known_error": "In our tests on 35 oxides of early transition metals to which it gave over 4 eV, HSE06's gap was always wider than the measured one, mostly an edge of absorption, by 1.0 eV on average."}}, "run_times": {"this_property": ["HSE06 single point with band energies (6 atoms, 4×4×4 k-mesh, bands at 1 k-point): 7 s on 16 vCPUs (AMD EPYC 9R45).", "r²SCAN+SOC single point with band energies (6 atoms, 5×5×5 k-mesh, with a search for the band edges over many further k-points): 10 s on 16 vCPUs (AMD EPYC).", "Together these used 4.5 vCPU-minutes.", "Of these, the runs added for a study of the band edges with spin–orbit coupling (methods run: r²SCAN+SOC) used 2.7 vCPU-minutes.", "A calculation may also rest on runs that weren't added for it."]}}